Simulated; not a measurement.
{"series": "B on In's site in different crystals, at a charge of 0, as a scatterer of heat", "what_changes": "the host, in order of its own conductivity", "about": "These values are gathered from the members' own records, and the series may have further members that aren't given here. A pair of members is compared in the methods that have both. The methods disagree on it if two put it in opposite orders, each by more than any stated margin, and it's otherwise too close to tell if one is within that margin. Signs are counted likewise. A percentage is null where the mean size is within the margin. Agreement between methods doesn't show that they're right.", "quantities": [{"quantity": "the thermal resistivity that 1e20 defects per cm³ add at 300 K, in m K/kW", "methods_and_checks": ["Each value is from VASP's force constants in that method, our T-matrix for one defect, and phono3py's Boltzmann equation, with our own sum over the three lowest branches. HSE06 and PBEsol take part of their force constants from r²SCAN, so the three aren't independent. Scattering by free carriers is left out, and for dopants that give them the measured added resistivity is typically four times r²SCAN's. For other impurities r²SCAN's is typically off by a factor of 1.6, either way. Both missed our pass mark of 1.5. Defects nearly always lower the conductivity, so the tally of signs says little here."], "members": [{"member": "In2O3", "note": "It's at 24d (0.2838, 0, 0.25). In r²SCAN the guest has moved 1.0 Å off the site of the In that it replaces, so it isn't a plain substitution, and is more like an interstitial beside a vacancy.", "r²SCAN": 37.8, "HSE06": 39.4, "PBEsol": 40.1}, {"member": "ordered InGaZnO4", "note": "In r²SCAN the guest has moved 1.0 Å off the site of the In that it replaces, so it isn't a plain substitution, and is more like an interstitial beside a vacancy.", "r²SCAN": 16.8, "HSE06": 19.0, "PBEsol": 18.6}, {"member": "InAs", "r²SCAN": 22.2, "HSE06": 19.7, "PBEsol": 24.8}, {"member": "InP", "r²SCAN": 22.3, "HSE06": 20.3, "PBEsol": 23.9}], "agreement": {"all methods": {"on_each_member's_sign": {"agree": 4, "disagree": 0}, "on_each_pair's_order": {"agree": 5, "disagree": 1}}, "HSE06 against r²SCAN": {"on_each_member's_sign": {"agree": 4, "disagree": 0}, "on_each_pair's_order": {"agree": 6, "disagree": 0}, "mean_difference": -0.175, "mean_absolute_difference_as_percent_of_the_mean_size": 8.4, "mean_absolute_difference_in_changes_between_members_as_percent_of_their_mean_size": 28.1}, "PBEsol against r²SCAN": {"on_each_member's_sign": {"agree": 4, "disagree": 0}, "on_each_pair's_order": {"agree": 5, "disagree": 1}, "mean_difference": 2.08, "mean_absolute_difference_as_percent_of_the_mean_size": 8.4, "mean_absolute_difference_in_changes_between_members_as_percent_of_their_mean_size": 5.5}}}, {"quantity": "the fall in the conductivity, as a mean over directions, at 300 K with 1e20 defects per cm³, in per cent", "methods_and_checks": ["Each value is from VASP's force constants in that method, our T-matrix for one defect, and phono3py's Boltzmann equation, with our own sum over the three lowest branches. HSE06 and PBEsol take part of their force constants from r²SCAN, so the three aren't independent. Scattering by free carriers is left out, and for dopants that give them the measured added resistivity is typically four times r²SCAN's. For other impurities r²SCAN's is typically off by a factor of 1.6, either way. Both missed our pass mark of 1.5. Defects nearly always lower the conductivity, so the tally of signs says little here."], "members": [{"member": "In2O3", "note": "It's at 24d (0.2838, 0, 0.25). In r²SCAN the guest has moved 1.0 Å off the site of the In that it replaces, so it isn't a plain substitution, and is more like an interstitial beside a vacancy.", "r²SCAN": 32.8, "HSE06": 32.6, "PBEsol": 32.8}, {"member": "ordered InGaZnO4", "note": "In r²SCAN the guest has moved 1.0 Å off the site of the In that it replaces, so it isn't a plain substitution, and is more like an interstitial beside a vacancy.", "r²SCAN": 29.2, "HSE06": 32.6, "PBEsol": 30.3}, {"member": "InAs", "r²SCAN": 35.9, "HSE06": 35.9, "PBEsol": 34.9}, {"member": "InP", "r²SCAN": 58.5, "HSE06": 58.7, "PBEsol": 55.6}], "agreement": {"margin": 1.0, "all methods": {"on_each_member's_sign": {"agree": 4, "disagree": 0}, "on_each_pair's_order": {"agree": 5, "disagree": 0, "too_close_to_tell": 1}}, "HSE06 against r²SCAN": {"on_each_member's_sign": {"agree": 4, "disagree": 0}, "on_each_pair's_order": {"agree": 5, "disagree": 0, "too_close_to_tell": 1}, "mean_difference": 0.85, "mean_absolute_difference_as_percent_of_the_mean_size": 2.4, "mean_absolute_difference_in_changes_between_members_as_percent_of_their_mean_size": 12.1}, "PBEsol against r²SCAN": {"on_each_member's_sign": {"agree": 4, "disagree": 0}, "on_each_pair's_order": {"agree": 6, "disagree": 0}, "mean_difference": -0.7, "mean_absolute_difference_as_percent_of_the_mean_size": 3.2, "mean_absolute_difference_in_changes_between_members_as_percent_of_their_mean_size": 14.3}}}, {"quantity": "the guest's mean stiffness against being moved alone, as a change in per cent from that of the atom that it replaces", "methods_and_checks": ["Each value is from VASP's force constants in that method, our T-matrix for one defect, and phono3py's Boltzmann equation, with our own sum over the three lowest branches. HSE06 and PBEsol take part of their force constants from r²SCAN, so the three aren't independent. Scattering by free carriers is left out, and for dopants that give them the measured added resistivity is typically four times r²SCAN's. For other impurities r²SCAN's is typically off by a factor of 1.6, either way. Both missed our pass mark of 1.5."], "members": [{"member": "In2O3", "note": "It's at 24d (0.2838, 0, 0.25). In r²SCAN the guest has moved 1.0 Å off the site of the In that it replaces, so it isn't a plain substitution, and is more like an interstitial beside a vacancy.", "r²SCAN": 89.0, "HSE06": 100.0, "PBEsol": 92.0}, {"member": "ordered InGaZnO4", "note": "In r²SCAN the guest has moved 1.0 Å off the site of the In that it replaces, so it isn't a plain substitution, and is more like an interstitial beside a vacancy.", "r²SCAN": 78.0, "HSE06": 88.0, "PBEsol": 81.0}, {"member": "InAs", "r²SCAN": -3.0, "HSE06": 3.0, "PBEsol": 6.0}, {"member": "InP", "r²SCAN": -2.0, "HSE06": 3.0, "PBEsol": 6.0}], "agreement": {"margin": 2.0, "all methods": {"on_each_member's_sign": {"agree": 2, "disagree": 1, "too_close_to_tell": 1}, "on_each_pair's_order": {"agree": 5, "disagree": 0, "too_close_to_tell": 1}}, "HSE06 against r²SCAN": {"on_each_member's_sign": {"agree": 2, "disagree": 1, "too_close_to_tell": 1}, "on_each_pair's_order": {"agree": 5, "disagree": 0, "too_close_to_tell": 1}, "mean_difference": 8.0, "mean_absolute_difference_as_percent_of_the_mean_size": 18.6, "mean_absolute_difference_in_changes_between_members_as_percent_of_their_mean_size": 6.2}, "PBEsol against r²SCAN": {"on_each_member's_sign": {"agree": 2, "disagree": 1, "too_close_to_tell": 1}, "on_each_pair's_order": {"agree": 5, "disagree": 0, "too_close_to_tell": 1}, "mean_difference": 5.75, "mean_absolute_difference_as_percent_of_the_mean_size": 13.4, "mean_absolute_difference_in_changes_between_members_as_percent_of_their_mean_size": 6.5}}}]}